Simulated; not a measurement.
{"series": "Capture at the levels of S_C–S_C in 4H-SiC", "what_changes": "the charge", "about": "These values are gathered from the members' own records, and the series may have further members that aren't given here. A pair of members is compared in the methods that have both. The methods disagree on it if two put it in opposite orders, each by more than any stated margin, and it's otherwise too close to tell if one is within that margin. Signs are counted likewise. A percentage is null where the mean size is within the margin. Agreement between methods doesn't show that they're right.", "quantities": [{"quantity": "the level above the valence band, in eV", "methods_and_checks": ["DFT, in supercells of 120 to 224 sites, with the screened hybrid HSE06, r²SCAN with 1/ε∞ of exact exchange (DD-r²SCAN), the middle-range hybrid HISS and plain r²SCAN. Each has its own band edges and its own curves, along the line between the two charges' minima. A small v is a vacancy. HSE06's levels passed their lab check, missing 55 measured ones, mostly in Si, Ge and GaN, by 0.13 eV on average (10% of the gap), while HISS's and r²SCAN's failed it. HSE06's differences within a host missed by 0.14 eV, nearly their own mean size, its only three in oxides were about 0.4 eV too shallow, and no gate oxide or silicon nitride was checked."], "members": [{"member": "(+3/+2)", "note": "It lies on the hexagonal site of C and the quasi-cubic site of C. Its own record has further notes.", "HSE06": 1.89, "DD-r²SCAN": 2.08, "HISS": 2.29, "r²SCAN": 1.5}, {"member": "(+2/+1)", "note": "It lies on the hexagonal site of C and the quasi-cubic site of C. Its own record has further notes.", "HSE06": 2.53, "DD-r²SCAN": 2.63, "HISS": 2.95, "r²SCAN": 2.04}, {"member": "(+1/0)", "note": "It lies on the hexagonal site of C and the quasi-cubic site of C.", "HSE06": 2.73, "DD-r²SCAN": 2.91, "HISS": 3.14, "r²SCAN": 2.31}], "agreement": {"margin": 0.03, "all methods": {"on_each_member's_sign": {"disagree": 0}, "on_each_pair's_order": {"disagree": 0}}, "DD-r²SCAN against HSE06": {"on_each_member's_sign": {"disagree": 0}, "on_each_pair's_order": {"disagree": 0}, "mean_difference": 0.157, "mean_absolute_difference_as_percent_of_the_mean_size": 6.6, "mean_absolute_difference_in_changes_between_members_as_percent_of_their_mean_size": 10.7}, "HISS against HSE06": {"on_each_member's_sign": {"disagree": 0}, "on_each_pair's_order": {"disagree": 0}, "mean_difference": 0.41, "mean_absolute_difference_as_percent_of_the_mean_size": 17.2, "mean_absolute_difference_in_changes_between_members_as_percent_of_their_mean_size": 2.4}, "r²SCAN against HSE06": {"on_each_member's_sign": {"disagree": 0}, "on_each_pair's_order": {"disagree": 0}, "mean_difference": -0.433, "mean_absolute_difference_as_percent_of_the_mean_size": 18.2, "mean_absolute_difference_in_changes_between_members_as_percent_of_their_mean_size": 11.9}}}, {"quantity": "the mean of the two charges' relaxation energies, in eV", "methods_and_checks": ["DFT, in supercells of 120 to 224 sites, with the screened hybrid HSE06, r²SCAN with 1/ε∞ of exact exchange (DD-r²SCAN), the middle-range hybrid HISS and plain r²SCAN. Each has its own band edges and its own curves, along the line between the two charges' minima. A small v is a vacancy. These missed their lab check: 20 in HSE06, mostly in GaN, were too large by 0.17 eV on average (53% of their mean), as an offset and not a factor, though changes within a host were good to 28%."], "members": [{"member": "(+3/+2)", "note": "It lies on the hexagonal site of C and the quasi-cubic site of C. Its own record has further notes.", "HSE06": 0.48, "DD-r²SCAN": 0.51, "HISS": 0.56, "r²SCAN": 0.43}, {"member": "(+2/+1)", "note": "It lies on the hexagonal site of C and the quasi-cubic site of C. Its own record has further notes. HSE06's, DD-r²SCAN's, HISS's and r²SCAN's rest on an extended curve.", "HSE06": 0.42, "DD-r²SCAN": 0.55, "HISS": 0.56, "r²SCAN": 0.43}, {"member": "(+1/0)", "note": "It lies on the hexagonal site of C and the quasi-cubic site of C.", "HSE06": 0.44, "DD-r²SCAN": 0.49, "HISS": 0.55, "r²SCAN": 0.39}], "agreement": {"margin": 0.03, "all methods": {"on_each_member's_sign": {"disagree": 0}, "on_each_pair's_order": {"agree": 0}}, "DD-r²SCAN against HSE06": {"on_each_member's_sign": {"disagree": 0}, "on_each_pair's_order": {"agree": 0}, "mean_difference": 0.07, "mean_absolute_difference_as_percent_of_the_mean_size": 15.7, "mean_absolute_difference_in_changes_between_members_as_percent_of_their_mean_size": 166.7}, "HISS against HSE06": {"on_each_member's_sign": {"disagree": 0}, "on_each_pair's_order": {"agree": 0, "disagree": 0}, "mean_absolute_difference_as_percent_of_the_mean_size": 24.6, "mean_absolute_difference_in_changes_between_members_as_percent_of_their_mean_size": 100.0}, "r²SCAN against HSE06": {"on_each_member's_sign": {"disagree": 0}, "on_each_pair's_order": {"disagree": 0}, "mean_difference": -0.03, "mean_absolute_difference_as_percent_of_the_mean_size": 8.2, "mean_absolute_difference_in_changes_between_members_as_percent_of_their_mean_size": 100.0}}}, {"quantity": "the classical barrier to capturing an electron, in eV, where the level is in the gap and the curves give one under 2.5", "methods_and_checks": ["DFT, in supercells of 120 to 224 sites, with the screened hybrid HSE06, r²SCAN with 1/ε∞ of exact exchange (DD-r²SCAN), the middle-range hybrid HISS and plain r²SCAN. Each has its own band edges and its own curves, along the line between the two charges' minima. A small v is a vacancy. These missed their lab check: half of 16 in HSE06 were 0.12 to 2.3 eV where the measured activation energy is under 0.09, so a high one doesn't show that the real capture is slow."], "members": [{"member": "(+3/+2)", "note": "It lies on the hexagonal site of C and the quasi-cubic site of C. Its own record has further notes. HSE06's is not found, as the level stops moving."}, {"member": "(+2/+1)", "note": "It lies on the hexagonal site of C and the quasi-cubic site of C. Its own record has further notes. HSE06's, DD-r²SCAN's, HISS's and r²SCAN's rest on an extended curve.", "HISS": 0.09, "r²SCAN": 0.06}, {"member": "(+1/0)", "note": "It lies on the hexagonal site of C and the quasi-cubic site of C. HSE06's, DD-r²SCAN's and HISS's rest on an extended curve.", "HSE06": 0.01, "DD-r²SCAN": 0.04, "HISS": 0.01, "r²SCAN": 0.0}]}, {"quantity": "the classical barrier to capturing a hole, in eV, where the level is in the gap and the curves give one under 2.5", "methods_and_checks": ["DFT, in supercells of 120 to 224 sites, with the screened hybrid HSE06, r²SCAN with 1/ε∞ of exact exchange (DD-r²SCAN), the middle-range hybrid HISS and plain r²SCAN. Each has its own band edges and its own curves, along the line between the two charges' minima. A small v is a vacancy. These missed their lab check: half of 16 in HSE06 were 0.12 to 2.3 eV where the measured activation energy is under 0.09, so a high one doesn't show that the real capture is slow."], "members": [{"member": "(+3/+2)", "note": "It lies on the hexagonal site of C and the quasi-cubic site of C. Its own record has further notes."}, {"member": "(+2/+1)", "note": "It lies on the hexagonal site of C and the quasi-cubic site of C. Its own record has further notes. HSE06's is over 0.6."}, {"member": "(+1/0)", "note": "It lies on the hexagonal site of C and the quasi-cubic site of C. HSE06's is over 2.5. r²SCAN's rests on an extended curve."}]}]}